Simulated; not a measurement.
{"material": "amorphous Al₂O₃", "defect": "Cr in place of Al", "method": "These results are calculated by density functional theory, in the hybrid HSE06 unless a key names another functional. The film is modelled by 6 periodic cells, with no surface, which were chosen from 8 for a low energy and a wide gap. First the learned potential PET-MAD-S 1.6 quenched them from the melt at about 60 K/ps, with springs to keep hot anions from pairing. r²SCAN then aged each by keeping whichever of over 100 local disturbances lowered it, and r²SCAN+rVV10 relaxed it to zero stress. Plain r²SCAN then relaxed its atoms once more. Each site is a random Al atom of a cell. The film only relaxes about the defect, and isn't melted or annealed with it, so an impurity that was there during growth may be bonded otherwise. Our plane-wave PAW DFT code relaxed each charge at fixed volume and spin, first in r²SCAN (500 eV) from distorted starts and from the neighbouring charges' structures, and then in HSE06 (450 eV) from the best of those, and at some sites also from the bond that two holes make in the cell with nothing added, at the k-point (¼, ¼, ¼), with Γ too for the band edges. Spin–orbit coupling and zero-point motion are left out. Charged cells have Kumagai and Oba's correction, and vertical levels that of Gake et al., both in our own code, with the film's dielectric constants from perturbation theory in r²SCAN, at Γ in one to three of its cells. A carrier that is trapped away from the defect gets a point charge of its own, even in a neutral cell. Where such a neutral has one pair and no spin, the defect's point charge is shifted by the dipole of the ions' moves. With a distant carrier the correction is rough, and can be off by more than the error stated below.", "known_error": "In our tests, mostly on vacancies, H and main-group guests in oxides and nitrides, a site's thermodynamic level in HSE06 moved by 0.05 eV in VASP at the same structures (root mean square), by 0.2 in a cell four times as large, and by 0.2 with 60% more starts, which moved a mean of six sites by 0.1. Most hardly moved, and a few by 1 eV or more. Those starts moved HSE06's vertical levels by 0.4 eV, and formation energies in both HSE06 and r²SCAN by 0.2, apart from two sites in Si₃N₄. Where we compared them, HSE06's gaps of such cells lay from about 1.5 eV under measured ones (SiO₂ and AlN) to about 1 over (Nb₂O₅), so whether a level near an edge is in a real film's gap isn't settled.", "check_against_measurements": "In HSE06, eleven vertical levels in amorphous oxides were 0.9 eV from measured absorption, photoemission and detrapping energies (root mean square), which misses our bar of 0.6, though an absorption also has the attraction that these leave out. The error in a change was 1.2 eV, against 2.1 for predicting none. HSE06's thermodynamic levels in two silicate glasses failed against redox potentials in melts: under 80% of pairs were in order, and changes were worse than predicting none. A melt compensates each charge and these cells don't, and the errors follow the defect's charge, by about 1 eV for each unit.", "definitions": "A level is the Fermi level at which two relaxed charges are equal in energy, whatever barrier lies between them. A vertical level keeps the atoms of its first charge, and has no attraction between electron and hole. Each method's edges are its own highest filled and lowest empty levels of the same cell with nothing added. They can be tail states, and they and the film's own traps can lie on the miscoordinated atoms that a fast quench leaves. U is the level at which a charge gains an electron less that at which it loses one. It is given only at sites where every carrier is on or beside the defect, and the spin on the Cr changes in both steps with no bond between anions made or broken, so its mean needn't be the difference of the mean levels. A carrier counts as spread if under about half of it lies in a sphere of 15 atoms' volume. So small a cell can't hold a shallow, hydrogen-like state. A state with no unpaired electron is spin-restricted. Each method has its own state of each charge, which is the lowest that it found before any correction, except that one with a spread carrier has to be 0.7 eV lower to count, and one with a carrier trapped elsewhere 0.5 eV. Charges that weren't tried can be lower, as the film itself can trap further carriers. A bond is any contact within 0.45 Å of the covalent radii's sum that no third atom bridges at over 80°. But two cations, or two anions, that have two N or O neighbours in common count as bonded only if they share a filled orbital near the gap. Formation energies have the Fermi level at the method's own valence edge, and exchange atoms with bcc Cr and fcc Al. They leave out what the glass itself gained, where undoing the defect shows a gain. If the Cr held all the change, its formal valence would be the charge plus 3. An atom's spin or share is that in its Voronoi cell. Where a state lists contacts between the film's cations, two that have an N or O neighbour in common appear only if they share a filled orbital near the gap. A real bond can be missing from that list.", "charges_tried": ["+3", "+2", "+1", "0", "−1"], "site": "3 of 6", "place_angstrom": [6.22, 3.58, 8.28], "bonds_of_the_Al_that_was_there_in_r2scan": "O at 1.83, O at 1.84, O at 1.85, O at 1.87, O at 1.89 Å", "the_host_cells_atoms_by_number_of_bonds_in_r2scan": {"Al": {"4": 24, "5": 19, "6": 1}, "O": {"2": 4, "3": 59, "4": 3}}, "structure_before_relaxing_made_from_the_r2scan_host": {"lattice_angstrom": [[10.36, -0.039, 0.271], [-0.034, 10.699, -0.003], [0.277, 0.0, 10.578]], "positions_angstrom": {"Al1": [6.64, 3.49, 2.89], "Al2": [4.87, 0.6, 7.61], "Al3": [2.27, 4.06, 1.76], "Al4": [3.29, 3.56, 9.6], "Al5": [0.26, 8.84, 6.88], "Al6": [3.86, 2.22, 3.16], "Al7": [3.17, 7.87, 3.93], "Al8": [5.97, -0.2, 2.23], "Al9": [10.06, 8.43, 10.14], "Al10": [8.07, 2.17, 9.55], "Al11": [4.71, -0.04, 4.65], "Al12": [8.14, 10.13, 8.16], "Al13": [0.46, 6.26, 5.13], "Al14": [3.46, 5.35, 4.43], "Al15": [5.37, 5.02, 0.51], "Al16": [1.55, 4.8, 7.58], "Al17": [7.13, 4.72, 5.48], "Al18": [10.1, 0.79, 10.67], "Al19": [1.89, 7.46, 0.78], "Al20": [8.29, 7.27, 4.02], "Al21": [7.85, 9.95, 4.78], "Al22": [5.95, 6.98, 3.01], "Al23": [2.87, 0.37, 9.79], "Al24": [0.23, 5.87, 2.11], "Al25": [1.54, 1.74, 7.71], "Al26": [4.91, 2.13, 0.48], "Al27": [2.73, 7.64, 8.69], "Al28": [7.89, 6.03, 0.9], "Al29": [6.01, 8.45, 6.64], "Al30": [8.56, 1.35, 2.71], "Al31": [9.77, 3.57, 4.16], "Al32": [2.48, 9.98, 6.29], "Al33": [5.62, 10.11, 9.77], "Al34": [0.95, 1.42, 2.79], "Al35": [4.57, 7.96, 0.97], "Al36": [2.71, 10.08, 2.18], "Al37": [9.54, 3.67, 7.27], "Al38": [4.51, 5.61, 7.4], "Al39": [10.14, 9.27, 2.44], "Al40": [4.81, 3.06, 5.75], "Al41": [7.15, 7.49, 9.43], "Al42": [9.93, 0.85, 5.75], "Al43": [10.46, 4.06, 10.46], "O44": [9.73, 6.1, 3.99], "O45": [8.01, 3.18, 8.09], "O46": [0.76, 10.31, 5.93], "O47": [9.71, 9.16, 8.56], "O48": [5.12, 10.07, 6.33], "O49": [7.03, 6.0, 4.34], "O50": [5.39, 2.39, 2.24], "O51": [5.5, 8.72, 2.36], "O52": [8.98, 8.91, 3.73], "O53": [2.1, 6.56, 4.51], "O54": [1.24, 0.91, 9.28], "O55": [1.8, 3.81, 10.6], "O56": [6.08, 3.57, 4.6], "O57": [1.96, 5.85, 1.54], "O58": [8.75, 4.0, 5.64], "O59": [3.99, 3.88, 0.65], "O60": [2.33, 10.07, 0.54], "O61": [8.89, 0.64, 4.27], "O62": [9.52, 5.29, 1.0], "O63": [4.83, 7.33, 7.3], "O64": [8.72, 0.54, 9.47], "O65": [9.81, 9.76, 0.74], "O66": [3.24, 9.4, 4.8], "O67": [7.5, 0.5, 1.72], "O68": [6.82, 5.84, 10.0], "O69": [4.52, 6.76, 4.11], "O70": [0.61, 4.18, 2.72], "O71": [6.48, 0.24, 8.48], "O72": [6.27, 4.9, 6.99], "O73": [6.35, -0.06, 4.04], "O74": [3.4, 4.04, 3.31], "O75": [10.36, 2.04, 7.15], "O76": [5.26, 6.37, 12.15], "O77": [8.5, 10.51, 6.46], "O78": [2.94, 0.8, 7.09], "O79": [3.82, 1.87, 9.85], "O80": [7.62, 7.09, 2.31], "O81": [2.41, 2.12, 2.14], "O82": [4.13, 1.72, 4.85], "O83": [1.13, 10.33, 2.92], "O84": [2.72, 6.01, 7.96], "O85": [10.08, 7.45, 6.29], "O86": [6.79, 4.61, 1.56], "O87": [3.88, 4.59, 5.97], "O88": [6.04, 8.53, 10.32], "O89": [5.19, 0.34, 0.63], "O90": [4.09, 0.24, 2.92], "O91": [7.08, 8.35, 5.21], "O92": [0.41, 2.14, 4.32], "O93": [2.04, 8.68, 7.39], "O94": [2.98, 8.29, 2.2], "O95": [10.09, 1.34, 1.84], "O96": [8.33, 3.04, 3.17], "O97": [6.45, 2.78, 9.97], "O98": [4.09, 10.17, 8.88], "O99": [7.21, 8.49, 7.98], "O100": [10.36, 4.52, 8.72], "O101": [8.67, 7.4, 10.3], "O102": [3.35, 7.56, -0.3], "O103": [0.7, 4.76, 6.04], "O104": [5.34, 2.32, 7.24], "O105": [2.33, 3.29, 8.04], "O106": [1.25, 7.65, 9.76], "O107": [4.68, 4.48, 8.83], "O108": [9.48, 2.62, 10.47], "O109": [10.73, 7.66, 2.03], "Cr110": [6.22, 3.58, 8.28]}}, "gap_in_hse06_ev": 5.53, "gap_in_r2scan_ev": 4.41, "levels": [{"charges": "+3/+2", "above_valence_edge_in_hse06_ev": 0.32, "below_conduction_edge_in_hse06_ev": 5.21, "above_valence_edge_in_r2scan_ev": -0.61, "notes_on_hse06": ["Here a carrier lies mainly on the film's atoms beyond the defect's first neighbours at charge +3 and +2, in a trap that the film has anyway or that the defect made."]}, {"charges": "+2/+1", "above_valence_edge_in_hse06_ev": 0.51, "below_conduction_edge_in_hse06_ev": 5.01, "above_valence_edge_in_r2scan_ev": -0.39, "notes_on_hse06": ["Here a carrier lies mainly on the film's atoms beyond the defect's first neighbours at charge +2, in a trap that the film has anyway or that the defect made."]}, {"charges": "+1/0", "above_valence_edge_in_hse06_ev": 0.9, "below_conduction_edge_in_hse06_ev": 4.63, "above_valence_edge_in_r2scan_ev": 0.48}, {"charges": "0/−1", "above_valence_edge_in_hse06_ev": 4.09, "below_conduction_edge_in_hse06_ev": 1.43, "above_valence_edge_in_r2scan_ev": 3.54}], "vertical_levels": [{"from_charge": "+1", "to_charge": "0", "above_valence_edge_in_hse06_ev": 2.17, "below_conduction_edge_in_hse06_ev": 3.35}, {"from_charge": "0", "to_charge": "+1", "above_valence_edge_in_hse06_ev": -0.29, "below_conduction_edge_in_hse06_ev": 5.82, "notes_on_hse06": ["Here it lies within the valence band."]}, {"from_charge": "0", "to_charge": "−1", "above_valence_edge_in_hse06_ev": 6.09, "below_conduction_edge_in_hse06_ev": -0.57, "notes_on_hse06": ["Here it lies within the conduction band."]}, {"from_charge": "−1", "to_charge": "0", "above_valence_edge_in_hse06_ev": 2.53, "below_conduction_edge_in_hse06_ev": 3.0}], "u_by_charge_in_hse06_ev": {"0": 3.19}, "states_in_hse06": [{"charge": "+3", "unpaired_electrons": 2, "carriers": "some trapped elsewhere in the film", "lowest_of_the_charges_tried_at_fermi_levels": "below 0.32 eV", "formation_energy_in_r2scan_ev": 3.16, "correction_included_in_hse06_ev": 2.15, "bonds_of_the_added_Cr": "O at 1.84, O at 1.84, O at 1.87, O at 1.90, O at 1.94, O at 2.18 Å", "new_bonds_between_anions": ["O49–O91 at 1.47 Å"], "atoms_with_most_spin": [{"atom": "Cr110", "spin": 1.99}], "trapped_pairs": [{"what": "two holes, in a new bond", "mainly_on": [{"atom": "O49", "from_the_added_atom_angstrom": 4.5, "bonds": "O at 1.47, Al at 1.84, Al at 1.86 Å"}, {"atom": "O91", "from_the_added_atom_angstrom": 5.3, "bonds": "O at 1.47, Al at 1.91 Å"}]}], "other_minima": [{"uncorrected_energy_over_this_in_hse06_ev": 0.67, "unpaired_electrons": 2}], "unpaired_electrons_tried_in_either_method": [0, 2], "starts": {"HSE06": 4, "r²SCAN": 14}, "largest_force_ev_per_angstrom": 0.043, "relaxed_positions_of_atoms_that_moved_over_0.15_angstrom": {"Al1": [6.71, 3.57, 2.77], "Al5": [0.0, 8.96, 6.69], "Al9": [9.89, 8.3, 10.14], "Al12": [8.07, 9.99, 8.16], "Al13": [0.66, 6.25, 5.16], "Al14": [3.6, 5.35, 4.33], "Al17": [7.23, 4.98, 5.52], "Al20": [8.89, 7.31, 4.17], "Al22": [5.98, 7.24, 2.87], "Al24": [0.4, 5.77, 2.12], "Al27": [2.51, 7.62, 8.71], "Al28": [8.05, 6.0, 1.2], "Al29": [5.81, 8.43, 6.76], "Al38": [4.29, 5.61, 7.35], "Al40": [5.05, 3.29, 5.76], "Al41": [7.0, 7.3, 9.38], "O44": [9.91, 5.81, 4.03], "O47": [9.56, 8.9, 8.52], "O49": [7.62, 6.78, 5.41], "O51": [5.57, 8.79, 2.18], "O53": [2.25, 6.55, 4.5], "O56": [6.16, 4.09, 4.41], "O61": [8.76, 0.83, 4.4], "O63": [4.63, 7.31, 7.25], "O68": [6.51, 5.58, 9.5], "O69": [4.66, 6.77, 3.99], "O70": [0.74, 4.05, 2.63], "O72": [6.1, 4.83, 6.84], "O73": [6.35, -0.32, 4.08], "O76": [5.47, 6.47, 11.98], "O77": [8.61, 10.15, 6.43], "O80": [7.69, 6.77, 2.8], "O82": [4.48, 1.86, 4.86], "O85": [10.11, 7.65, 5.75], "O86": [6.88, 4.64, 1.38], "O88": [5.97, 8.48, 10.19], "O91": [6.77, 7.95, 5.18], "O93": [1.83, 8.63, 7.35], "O99": [7.12, 8.35, 7.94], "O101": [8.44, 7.24, 10.47], "O106": [1.11, 7.57, 9.86], "O107": [4.51, 4.38, 8.66], "O109": [10.72, 7.65, 2.22], "Cr110": [6.21, 3.75, 8.36]}}, {"charge": "+2", "unpaired_electrons": 3, "carriers": "some trapped elsewhere in the film", "lowest_of_the_charges_tried_at_fermi_levels": "above 0.32 eV and below 0.51 eV", "formation_energy_in_r2scan_ev": 2.55, "correction_included_in_hse06_ev": 1.05, "bonds_of_the_added_Cr": "O at 1.91, O at 1.94, O at 1.95, O at 1.97, O at 2.03, O at 2.15 Å", "new_bonds_between_anions": ["O49–O91 at 1.47 Å"], "atoms_with_most_spin": [{"atom": "Cr110", "spin": 2.81}], "trapped_pairs": [{"what": "two holes, in a new bond", "mainly_on": [{"atom": "O49", "from_the_added_atom_angstrom": 4.4, "bonds": "O at 1.47, Al at 1.85, Al at 1.86 Å"}, {"atom": "O91", "from_the_added_atom_angstrom": 5.3, "bonds": "O at 1.47, Al at 1.91 Å"}]}], "other_minima": [{"uncorrected_energy_over_this_in_hse06_ev": 0.07, "unpaired_electrons": 3}, {"uncorrected_energy_over_this_in_hse06_ev": 0.07, "unpaired_electrons": 1}, {"uncorrected_energy_over_this_in_hse06_ev": 0.6, "unpaired_electrons": 1}, {"uncorrected_energy_over_this_in_hse06_ev": 0.6, "unpaired_electrons": 3}, {"uncorrected_energy_over_this_in_hse06_ev": 1.11, "unpaired_electrons": 1}], "unpaired_electrons_tried_in_either_method": [1, 3], "starts": {"HSE06": 6, "r²SCAN": 21}, "largest_force_ev_per_angstrom": 0.033, "relaxed_positions_of_atoms_that_moved_over_0.15_angstrom": {"Al5": [-0.01, 8.94, 6.69], "Al9": [9.91, 8.31, 10.15], "Al12": [8.07, 9.99, 8.17], "Al13": [0.65, 6.23, 5.15], "Al14": [3.6, 5.33, 4.36], "Al17": [7.19, 4.96, 5.58], "Al20": [8.86, 7.29, 4.18], "Al22": [5.95, 7.21, 2.86], "Al24": [0.38, 5.76, 2.1], "Al27": [2.53, 7.62, 8.68], "Al28": [8.02, 5.99, 1.19], "Al29": [5.79, 8.43, 6.8], "Al38": [4.29, 5.62, 7.39], "Al40": [5.0, 3.26, 5.82], "Al41": [7.02, 7.33, 9.42], "O44": [9.9, 5.81, 4.01], "O47": [9.56, 8.89, 8.53], "O49": [7.59, 6.77, 5.41], "O51": [5.55, 8.78, 2.19], "O56": [6.14, 4.06, 4.46], "O61": [8.76, 0.81, 4.42], "O63": [4.57, 7.34, 7.32], "O68": [6.6, 5.61, 9.57], "O69": [4.66, 6.75, 4.0], "O70": [0.72, 4.04, 2.63], "O72": [6.06, 4.9, 6.88], "O73": [6.34, -0.32, 4.1], "O76": [5.43, 6.47, 11.97], "O77": [8.6, 10.12, 6.45], "O80": [7.68, 6.77, 2.8], "O82": [4.44, 1.84, 4.87], "O84": [2.54, 6.02, 7.94], "O85": [10.1, 7.62, 5.76], "O91": [6.74, 7.95, 5.22], "O93": [1.81, 8.63, 7.36], "O99": [7.12, 8.35, 7.96], "O101": [8.46, 7.28, 10.51], "O106": [1.12, 7.58, 9.85], "O107": [4.46, 4.52, 8.79], "O109": [10.71, 7.64, 2.2], "Cr110": [6.23, 3.82, 8.44]}}, {"charge": "+1", "unpaired_electrons": 2, "carriers": "on or beside the defect", "lowest_of_the_charges_tried_at_fermi_levels": "above 0.51 eV and below 0.90 eV", "formation_energy_in_r2scan_ev": 2.16, "correction_included_in_hse06_ev": 0.31, "bonds_of_the_added_Cr": "O at 1.81, O at 1.85, O at 1.86, O at 1.90, O at 1.96, O at 2.30 Å", "atoms_with_most_spin": [{"atom": "Cr110", "spin": 2.0}], "other_minima": [{"uncorrected_energy_over_this_in_hse06_ev": 0.12, "unpaired_electrons": 2, "carriers": "some trapped elsewhere in the film"}, {"uncorrected_energy_over_this_in_hse06_ev": 0.13, "unpaired_electrons": 4, "carriers": "some trapped elsewhere in the film"}], "unpaired_electrons_tried_in_either_method": [0, 2, 4], "starts": {"HSE06": 4, "r²SCAN": 12}, "largest_force_ev_per_angstrom": 0.023, "relaxed_positions_of_atoms_that_moved_over_0.15_angstrom": {"Al9": [9.94, 8.31, 10.16], "Al28": [8.03, 6.04, 1.09], "Al41": [7.02, 7.32, 9.34], "O68": [6.51, 5.62, 9.58], "O72": [6.2, 4.88, 6.85], "O101": [8.53, 7.19, 10.28], "O107": [4.55, 4.38, 8.63]}}, {"charge": "0", "unpaired_electrons": 3, "carriers": "on or beside the defect", "lowest_of_the_charges_tried_at_fermi_levels": "above 0.90 eV and below 4.09 eV", "formation_energy_in_r2scan_ev": 2.64, "bonds_of_the_added_Cr": "O at 1.91, O at 1.93, O at 1.94, O at 1.99, O at 2.06, O at 2.24 Å", "atoms_with_most_spin": [{"atom": "Cr110", "spin": 2.81}], "unpaired_electrons_tried_in_either_method": [1, 3], "starts": {"HSE06": 1, "r²SCAN": 11}, "largest_force_ev_per_angstrom": 0.026, "relaxed_positions_of_atoms_that_moved_over_0.15_angstrom": {"Al28": [8.0, 6.03, 1.04], "Al41": [7.05, 7.36, 9.36], "O68": [6.63, 5.65, 9.67], "O72": [6.19, 4.99, 6.89], "O101": [8.56, 7.25, 10.29], "O107": [4.49, 4.54, 8.74], "Cr110": [6.25, 3.84, 8.4]}}, {"charge": "−1", "unpaired_electrons": 4, "carriers": "on or beside the defect", "lowest_of_the_charges_tried_at_fermi_levels": "above 4.09 eV", "formation_energy_in_r2scan_ev": 6.19, "correction_included_in_hse06_ev": 0.14, "bonds_of_the_added_Cr": "O at 1.97, O at 2.00, O at 2.03, O at 2.04, O at 2.30 Å", "atoms_with_most_spin": [{"atom": "Cr110", "spin": 3.65}], "unpaired_electrons_tried_in_either_method": [0, 2, 4], "starts": {"HSE06": 1, "r²SCAN": 12}, "largest_force_ev_per_angstrom": 0.023, "relaxed_positions_of_atoms_that_moved_over_0.15_angstrom": {"O45": [8.16, 3.13, 8.06], "O63": [4.72, 7.43, 7.39], "O72": [6.25, 5.17, 6.95], "O97": [6.57, 2.74, 10.14], "O107": [4.61, 4.7, 8.98], "Cr110": [6.37, 3.85, 8.44]}}]}